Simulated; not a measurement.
{"formula": "SrAg2Si2", "space_group": "I4/mmm", "property": "Seebeck coefficient against doping and temperature", "of": {"carriers": "holes"}, "method": {"name": "Boltzmann equation at a constant relaxation time, on HSE06's bands with spin–orbit coupling, as our own script fitted them to its levels and r²SCAN's", "program": "The DFT code and BoltzTraP2 26.3.1", "known_error": "In our tests on five undoped semimetals at 300 K, it had the wrong sign in two, and missed the measured coefficients by 8 to 79 μV/K, while it gave another, Fe₂VAl, a false gap of about 1 eV. In later tests with the DFT code on ScAs and WSi₂, whose bands overlap by over 1 eV, it had the right signs, and missed their small coefficients by up to 7 μV/K. Our only test on a doped crystal whose bands overlap by over 0.1 eV in r²SCAN was Cu₃SbSe₄, which is really a semiconductor, and there it missed measured coefficients by up to 370 μV/K."}, "notes": ["Each mass is that of one parabolic band with as many holes and the same conductivity or Seebeck coefficient. Those are of the holes alone, and count the undoped crystal's own among them.", "The values without an axis are for grains of all orientations side by side.", "While one sign of carrier conducts, the coefficient depends on how the relaxation time changes with energy, and not on its length. The second set of values has scattering in proportion to the density of states, which in doped crystals missed measurements by more, nearly always falling short, and sometimes had the wrong sign. Among undoped semimetals it had the measured sign in CoSi, NbP, NbAs, TaAs and ScAs, but on r²SCAN's bands not in Fe₂VAl.", "Doping only moves the Fermi level in the static crystal's bands, which is crude at 10²¹ per cm³. Phonon drag and polarons are left out, and whether the crystal can be so doped or so heated isn't calculated."], "caution": "Some of these results are doubtful; see the notes after them.", "structure": {"cell": {"a": 4.386, "c": 10.506}, "sites": [["Sr", "2a", 0, 0, 0], ["Ag", "4d", 0, 0.5, 0.25], ["Si", "4e", 0, 0, 0.3891]], "relaxed_in": "r²SCAN", "starting_structure": "a measured one from the Crystallography Open Database"}, "values": {"seebeck_coefficient_microvolt_per_K": null}, "ground_state": {"method": "r²SCAN", "program": "dft", "energy_above_hull_meV_per_atom": 9, "magnetic_order": "none"}, "notes_on_the_results": {"notes": ["The fit to HSE06's levels misses by more than our check allows. The interpolation misses further points by about 12 meV, which is more than our check allows. So the figures are only a guide, and aren't counted as this crystal's values.", "The bands are r²SCAN's, corrected by a fit to HSE06's own levels at 93 k-points. Near the edges the fit misses a point that is left out of it by about 36 meV, on average.", "The bands have an overlap of 3.72 eV, against an overlap of 3.34 eV in r²SCAN with spin–orbit coupling. A narrow gap or an overlap can change much with the method, and these results with it.", "Within 0.3 eV of their top, the valence bands have maxima at a point near k = (0.12, 0.12, 1) (4 valleys). Here k is in the reciprocal axes of the conventional cell. Valleys with a barrier of under 15 meV between them count as one.", "BoltzTraP2 interpolated the bands from 801 k-points that symmetry leaves distinct, and misses further points in and around the overlap by about 12 meV.", "If the real crystal has a gap, even HSE06 may leave it too narrow or closed, since the structure was relaxed without one, which can move the bonds that set it.", "The undoped crystal's own electrons and holes change the coefficient by 10 μV/K or more up to 10²⁰ per cm³ at 300 K, up to 10²¹ at 600 K and up to 10²¹ at 900 K, and the second set's often at heavier doping and lower temperature too. Those values hang on the overlap, and on giving electrons and holes the same relaxation time.", "The undoped values hang on the overlap, and the coefficient above all on the assumption that electrons and holes have the same relaxation time. At 300, 600 and 900 K the two sets disagree even in its sign, so the bands alone don't settle it.", "The highest power factor is sought among the dopings of 10¹⁷ to 10²¹ per cm³ that give the coefficient the carriers' own sign, and leave the Fermi level within 0.5 eV of the overlap. At 900 K it is still rising at one of those limits. At 300, 600 and 900 K its coefficient is under 100 μV/K in size, so the carriers' own conduction of heat would leave a poor thermoelectric."]}, "run_times": {"this_property": ["r²SCAN+SOC single point with band energies, 10 runs (5 atoms, 512 k-points): from 6 s (bands at 12 k-points) to 23 s (bands at 133 k-points) on 16 vCPUs (AMD EPYC), summing to 2.3 min.", "Gaussian-process model of a hybrid's correction to the bands, 5 runs: 1 s each on 4 vCPUs (Intel Xeon), summing to 5 s.", "HSE06+SOC single point with band energies, 4 runs (5 atoms, 75 k-points, light settings): from 4.0 min (bands at 24 k-points) to 5.2 min (bands at 19 k-points) on 16 vCPUs (AMD EPYC), summing to 18 min.", "BoltzTraP2, band interpolation and Boltzmann transport (5 atoms, 8 bands, 801 irreducible k-points): 30 s on 4 vCPUs (Intel Xeon).", "BoltzTraP2, band interpolation and search for valleys (5 atoms, 8 bands, 801 irreducible k-points): 24 s on 4 vCPUs (Intel Xeon).", "Together these used 5.5 vCPU-hours."]}}